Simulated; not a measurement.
{"step": "Ti(C2H5)I3* → Ti(C2H4)I3* + H*", "face": "γ-TiAl(110)", "about": "Part of a network of reactions for the thermal atomic layer deposition of TiAl on itself. The slab was cut from the crystal at rev-vdW-DF2's lattice (a = 2.808, c = 4.064 Å), and is 8.4 Å thick, with its lowest 57% of atoms held and Al outermost. Its indices are those of the usual four-atom cell, whose a is √2 times that one. In rev-vdW-DF2 it had the lowest surface energy, by only 1 to 3%, of 8 endings of 5 low-index faces that aren't polar, each in its smallest cell, at chemical potentials midway between those of the film's equilibria with its two neighbouring solids. In rev-vdW-DF2's tests of this slab with Cl, CO and an adatom, a finer k-mesh than the energies' moved an energy of adsorption by up to 0.02 eV (1.3%), a wider cell (where the site was the same) by 0.02 eV (1.4%), and more held layers by 0.09 eV (6.0%), where the percentages are of those energies' mean size. The film is taken to be this form of the crystal, though it may grow in another, or be amorphous. The clean slab has no moment in rev-vdW-DF2, but r²SCAN+rVV10 has a magnetic state that is 5 meV an atom lower, which isn't used.", "method": "Plane-wave PAW DFT in our DFT code. rev-vdW-DF2 made the structures and vibrations, from starts that learned potentials proposed, and r²SCAN+rVV10, optB88-vdW and RPBE are single points on those structures. optB88-vdW is close kin to rev-vdW-DF2, so their agreement shows little, and RPBE has no dispersion, so it binds large fragments too weakly. A star marks what is adsorbed. Each fragment is alone in its cell on a clean face, where a film that grows is crowded and rough. Energies are electronic, with no zero-point energy unless they say so. The slab is Al48Ti36, with its lowest 48 atoms held, in a cell of 1.37 nm² by 25 Å, with a dipole correction. Its k-mesh is 2×2 shifted for structures and 3×3 for energies, which are extrapolated from a Gaussian smearing of 0.2 eV. Each energy had a search for lower electronic states. rev-vdW-DF2's also tested for a magnet, and the other methods have spin only where it found one. Wavenumbers are with the slab held still, so by the reduced mass the stretch of a bond to one of its atoms is too low, by up to about half where that atom is much the lighter. Reactants and products are each at their lowest found, and apart, from runs that aren't among those timed here. Atoms count as bonded within 1.22 times the sum of their covalent radii plus 0.1 Å, and hollows of different stacking aren't told apart.", "search": "The learned potential PET-MAD began 18 scans and 40 guesses with the bonds half made, and refined the lowest, which it also tried at 24 other places. Another learned potential climbed from 32 copies of the lowest tops. DFT tried 3 of the lowest paths, and a lower one may exist. Moves between sites and conformers are taken to be faster than the step. One calculator jumped between all these structures, which is the likely cause of any warning on its trajectory's energy.", "known_errors": ["Against 15 barriers of small molecules on Ru, Rh, Ir and NiAl, derived from measurements (three are those of functionals that match molecular beams, one of them RPBE), the mean absolute error was 0.41 eV (46% of the mean size) in rev-vdW-DF2, 0.50 (55%) in r²SCAN+rVV10, 0.35 (39%) in optB88-vdW and 0.16 (18%) in RPBE. On average rev-vdW-DF2 put the 7 from the gas 0.56 eV (77%) too low, the 5 splittings on the surface 0.29 eV (31%) too low and the 3 recombinations 0.28 eV (22%) too high. In rev-vdW-DF2, 29 differences between them of over 0.2 eV (0.87 on average) were 58% off, and 86% had the right sign. So rev-vdW-DF2 missed our pass mark (0.2 eV and 25%, with differences under 50% off and 85% right in sign). RPBE met it. Trends between faces are barely tested. No measured case had a halogen, a precursor or a large ligand, or was on Mo or a silicide.", "In all 26 whole reactions that were checked against tabulated enthalpies (of metal halides, carbonyls and RuO₄), all four methods put the way from the gaseous precursor to the film too far uphill, by a mean 1.6 to 1.9 eV a molecule (47% to 57% of the mean size). Their spread doesn't show this error, and how it's shared among the steps is unknown.", "A random 162 steps were searched again on PET-MAD alone, about three times as hard and from another seed. In rev-vdW-DF2 its top was over 0.1 eV lower (about 14% of a typical barrier) in 24, and that much higher in 11. Only 10 of the lower ones were converged saddles that lead to the products, and those were at most 0.5 eV lower.", "As a test of the program alone, VASP made r²SCAN+rVV10 single points on the same structures for 1099 steps of smaller fragments without spin. Its barriers differed from our DFT code's by a mean 0.004 eV (0.6% of their mean size), and by at most 0.03."], "outcome": "The top is a saddle that was converged on DFT's forces, with a negative curvature along its mode. DFT relaxations from its two sides gave the structures before and after it. Those could stop at 0.05 eV/Å, so either may be a shelf and no true minimum.", "top_above_the_reactants_eV": {"rev-vdW-DF2": 0.92, "r²SCAN+rVV10": 0.95, "optB88-vdW": 0.94, "RPBE": 0.86, "range": "0.09 eV, 10% of their mean size (0.03 eV without RPBE)"}, "reaction_energy_eV": {"rev-vdW-DF2": 0.05, "r²SCAN+rVV10": 0.04, "optB88-vdW": 0.06, "RPBE": 0.23, "range": "0.19 eV, of values near zero (0.02 eV without RPBE)", "signs": "agree"}, "rates": {"about": "By transition-state theory, at kT/h over the highest in free energy of the top and the two sides, with no tunnelling, diffusion or count of equivalent paths. Where two fragments meet, a constant is per site, and is to be multiplied by both coverages. The adsorbate's atoms vibrate harmonically on a rigid slab, with imaginary modes and those under 50 cm⁻¹ raised to that, which understates the entropy of what is loosely bound.", "°C": [200, 300, 400], "forward": {"rev-vdW-DF2_zero_point_change_to_the_top_eV": -0.12, "rev-vdW-DF2_prefactor_over_the_top_at_300_°C_per_s": "8.2e+12", "log10_rate_constant_per_s": {"rev-vdW-DF2": [4.3, 5.9, 7.0], "r²SCAN+rVV10": [4.0, 5.6, 6.7], "optB88-vdW": [4.2, 5.7, 6.8], "RPBE": [5.0, 6.4, 7.4], "range": [1.0, 0.8, 0.7], "range_without_RPBE": [0.3, 0.3, 0.3]}}, "backward": {"rev-vdW-DF2_zero_point_change_to_the_top_eV": 0.03, "rev-vdW-DF2_prefactor_over_the_top_at_300_°C_per_s": "3.3e+13", "log10_rate_constant_per_s": {"rev-vdW-DF2": [3.8, 5.6, 6.8], "r²SCAN+rVV10": [3.4, 5.3, 6.5], "optB88-vdW": [3.8, 5.5, 6.8], "RPBE": [6.4, 7.7, 8.6], "range": [3.0, 2.4, 2.1], "range_without_RPBE": [0.4, 0.3, 0.3]}}}, "in_rev-vdW-DF2": {"apart": {"Ti(C2H5)I3*": "Ti to 4 Al and 1 Ti; C to 1 Al; I to 1 Al (×3)", "Ti(C2H4)I3*": "Ti to 4 Al and 1 Ti; C to 1 Al (×2); I to 1 Al (×3)", "H*": "H to 1 Al and 2 Ti"}, "along_the_path": {"before": {"eV_against_the_top_on_the_structures_mesh": -0.13, "parting_C5–H6_Å": 1.2, "bonded": "Ti to 4 Al and 1 Ti; I to 2 Al; I to 1 Al (×2)"}, "top": {"eV_against_the_top_on_the_structures_mesh": 0.0, "parting_C5–H6_Å": 1.6, "bonded": "Ti to 4 Al and 1 Ti; H to 1 Al; I to 2 Al; I to 1 Al (×2)"}, "after": {"eV_against_the_top_on_the_structures_mesh": -0.51, "parting_C5–H6_Å": 3.47, "bonded": "Ti to 4 Al and 1 Ti; C to 1 Al; H to 1 Al; I to 1 Al (×3)"}}, "at_the_top": {"bonds_to_the_slab_Å": {"Ti1–Al(s)": [2.83, 3.02, 3.03, 3.11], "Ti1–Ti(s)": [2.92], "H6–Al(s)": [1.87], "I9–Al(s)": [2.84, 2.9], "I10–Al(s)": [2.71], "I11–Al(s)": [2.72]}, "own_bonds_Å": {"Ti1–C2": 2.41, "Ti1–C5": 2.55, "C2–C5": 1.39, "Ti1–H6": 1.83, "Ti1–I9": 3.1, "Ti1–I10": 3.06, "Ti1–I11": 2.89}, "bader_charge_e": -1.38, "bader_charges_e": {"Ti1": 1.2, "C2": -0.2, "C5": -0.09, "I9": -0.66, "I10": -0.65, "I11": -0.65}, "work_function_eV": {"clean": 4.29, "with_it": 4.33}, "d_band_centre_of_the_bonded_atoms_when_clean_eV": 1.13, "moment_of_the_cell_μB": 0.19, "largest_move_of_a_slab_atom_Å": 0.18, "wavenumbers_cm-1": "405i 20 26 32 56 57 64 88 97 101 130 136 153 164 218 259 391 411 441 705 796 855 1016 1136 1204 1267 1402 1446 1497 3021 3070 3101 3158", "structure_Å": "Ti1 0.00 0.00 1.69; C2 0.40 0.43 4.03; H3 -0.46 0.98 4.39; H4 0.55 -0.56 4.46; C5 1.47 1.11 3.46; H6 1.49 1.05 1.86; H7 1.46 2.20 3.40; H8 2.47 0.66 3.48; I9 -1.66 2.52 2.42; I10 1.74 -2.34 2.62; I11 -2.16 -1.50 2.89; Ti(s) -0.13 -0.20 -1.21; Al(s) 1.98 1.20 0.07; Al(s) -2.22 1.15 0.00; Al(s) 2.00 -1.57 0.04; Al(s) -2.19 -1.60 0.17; Al(s) -2.15 4.03 0.00"}}, "notes": ["Past the top further bonds part, to give TiHI3* + C2H4*, so the path doesn't end at the equation's products, and any backward rate follows only from detailed balance."], "doubts": ["Some of these results are doubtful; see the notes after them."], "notes_on_the_results": {"doubts": ["The top has a moment, but r²SCAN+rVV10 would make the whole slab a magnet. So that method ran without spin, and its energy includes rev-vdW-DF2's change with spin, of -0.00 eV.", "The top has a moment in RPBE that differs from rev-vdW-DF2's by over 2 μB, so that energy may include the slab's own magnetism."]}, "run_times": ["a search for a fragment's poses with the learned potential PET-MAD (95 atoms): 1,185 s on 16 vCPUs (Intel Xeon).", "a search for a step's saddles with the learned potential PET-MAD (95 atoms): 2,552 s on 16 vCPUs (Intel Xeon).", "rev-vdW-DF2 search for a saddle and its ends in our DFT code, with the learned potential PET-MAD choosing the steps, 2 runs (95 atoms): 649 to 2,527 s each on 16 vCPUs (AMD EPYC, Intel Xeon).", "rev-vdW-DF2 relaxation of a slab in our DFT code (84 atoms): 24 s on 16 vCPUs (AMD EPYC).", "rev-vdW-DF2 single point on a slab in our DFT code, with a search for lower electronic states, 4 runs (84 to 95 atoms): 22 to 297 s each on 16 vCPUs (AMD EPYC).", "r²SCAN+rVV10 single point on a slab in our DFT code, with a search for lower electronic states, 2 runs (84 to 95 atoms): 85 to 471 s each on 16 vCPUs (AMD EPYC, Intel Xeon).", "optB88-vdW single point on a slab in our DFT code, with a search for lower electronic states, 2 runs (84 to 95 atoms): 35 to 235 s each on 16 vCPUs (AMD EPYC).", "RPBE single point on a slab in our DFT code, with a search for lower electronic states, 2 runs (84 to 95 atoms): 26 to 629 s each on 16 vCPUs (AMD EPYC).", "searches for saddles and their ends with a learned potential, and not DFT (95 atoms): 21 s on one shared H100.", "rev-vdW-DF2 force constants of an adsorbate by finite differences in our DFT code, 2 runs (95 atoms): 696 to 3,396 s each on 16 vCPUs (AMD EPYC, Intel Xeon)."]}